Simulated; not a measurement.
{"formula": "K3Sr2US6", "space_group": "C2/m", "property": "Bader charges", "method": {"name": "r²SCAN+rVV10, with Bader's analysis of the density", "program": "our DFT code", "known_error": "In our tests on over 100 crystals, our DFT code's and VASP's mean charges of an element differed by 0.01 e in the median, and by about 0.3 e at most, in perchlorates, where our DFT code's match a calculation with all the electrons."}, "notes": ["A Bader charge is not an oxidation state: in a salt it's usually smaller, and in an alloy it also counts how the atoms share the space.", "Our own script averages the atoms' charges, and gives any maximum of the density on a bond between two like atoms of a non-metal or metalloid to those atoms.", "The values leave out spin–orbit coupling.", "The remaining notes are on the crystal's structure and ground state.", "A partly filled 5f shell has several states in r²SCAN, and a calculation can end in one that is up to 0.1 eV per atom above the lowest, with another gap and another ranking of the magnetic orders.", "The ground state's moments on uranium are the spins alone, without the orbital moments that spin–orbit coupling brings. The real moments on uranium, and their order, may be quite different, or they may vanish.", "r²SCAN puts the filled 5f levels of uranium too high and the empty ones too low, so the real gap may be much wider than r²SCAN's.", "With spin–orbit coupling a gap in r²SCAN+rVV10 is usually too narrow, so it needn't be nearer the real one than the gap without.", "r²SCAN+rVV10 can choose the wrong magnetic order, or give one to a crystal that really has none."], "caution": "The crystal's structure or ground state is in some doubt; see the notes after the results.", "values": {"mean_charges_e": {"K": 0.81, "Sr": 1.52, "U": 2.21, "S": -1.28}, "mean_basin_volumes_Å3": {"K": 21.5, "Sr": 18.9, "U": 18.6, "S": 35.3}}, "structure": {"cell": {"a": 7.298, "b": 12.623, "c": 7.625, "beta": 108.71}, "sites": [["K", "2a", 0, 0, 0], ["K", "4g", 0, 0.328, 0], ["Sr", "4h", 0, 0.1663, 0.5], ["U", "2d", 0, 0.5, 0.5], ["S", "4i", 0.2716, 0, 0.7088], ["S", "8j", 0.2201, 0.3499, 0.7093]], "relaxed_in": "r²SCAN+rVV10", "starting_structure": "a calculated one from the Alexandria database"}, "ground_state": {"method": "r²SCAN+rVV10", "program": "our DFT code", "energy_above_hull_meV_per_atom": 0, "magnetic_order": "ferromagnetic", "kind_of_order_is_decided_in_this_method": false}, "notes_on_the_results": {"notes": ["The remaining notes are on the crystal's structure and ground state.", "The magnetic order is undecided, since the lowest states are too close to rank with confidence. The spins lie 7.3 Å or more apart and hardly couple, so they would be paramagnetic at all but the lowest temperatures."]}, "run_times": {"this_property": ["Our DFT code, r²SCAN+rVV10 single point with Bader charges (12 atoms, 120 k-points, spin-polarised): 50 s on 16 vCPUs (Intel Xeon)."]}}